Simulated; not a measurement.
{"formula": "C26H24MnN6O2S2", "space_group": "P-1", "property": "refractive index and optical absorption", "method": {"name": "r²SCAN+rVV10 by independent particles, moved to HSE06's gap, without excitons, local fields, phonons or spin–orbit coupling", "program": "dft", "known_error": "We have no test on magnets, and in our tests on 54 other crystals with direct gaps over 1.2 eV, it missed the refractive index measured below the gap by 3% on average."}, "notes": ["In a magnet one shift for all transitions is crude, and those within an ion's own shell, which colour many such crystals, are missing. Local fields would lower the index and the absorption most for light polarised perpendicular to its chains.", "The onsets share the error of HSE06's gap. In our tests on eight chalcogenides of divalent manganese, HSE06 missed the measured gap by 0.3 eV on average, and was about 1 eV too narrow in the one oxide.", "The remaining notes are on the crystal's structure and ground state.", "Without a U, the gap in r²SCAN+rVV10 of a compound with moments on an open d shell can be several times too narrow.", "r²SCAN+rVV10 can choose the wrong magnetic order, or give one to a crystal that really has none."], "values": {"refractive_index_at_long_wavelengths": 1.78, "electronic_permittivity": 3.16, "refractive_index_at_589_nm": 1.81, "refractive_index_at_589_nm_by_polarisation": {"at 38° from b": 1.6, "at 49° from c": 1.84, "at 26° from a": 1.98}, "birefringence_at_long_wavelengths": 0.351, "birefringence_at_589_nm": 0.382, "abbe_number": 30, "onset_of_direct_absorption_at_1_per_μm_eV": 4.45, "onset_above_band_gap_eV": 1.05, "onset_of_direct_absorption_at_10_per_μm_eV": 4.75, "direct_absorption_at_589_nm_per_μm": 0, "efficiency_of_an_ideal_solar_cell_0.5_μm_thick_by_direct_absorption_percent": 0.2}, "structure": {"cell": {"a": 5.661, "b": 8.641, "c": 12.666, "alpha": 85.59, "beta": 84.66, "gamma": 74.27}, "sites": [["N", "2i", 0.0202, 0.7663, 0.9374], ["N", "2i", 0.0537, 0.4276, 0.1468], ["N", "2i", 0.3253, 0.8913, 0.0809], ["H", "2i", 0.049, 0.4536, 0.3599], ["H", "2i", 0.1208, 0.3624, 0.6933], ["H", "2i", 0.1324, 0.05, 0.2771], ["H", "2i", 0.1994, 0.6235, 0.1531], ["H", "2i", 0.2626, 0.2033, 0.5751], ["H", "2i", 0.3058, 0.7966, 0.7], ["H", "2i", 0.3328, 0.2089, 0.1208], ["H", "2i", 0.3018, 0.4034, 0.8566], ["H", "2i", 0.3733, 0.4385, 0.208], ["H", "2i", 0.3937, 0.6457, 0.9656], ["H", "2i", 0.4161, 0.0536, 0.4127], ["H", "2i", 0.4646, 0.6558, 0.5332], ["Mn", "1a", 0, 0, 0], ["C", "2i", 0.0667, 0.5609, 0.311], ["C", "2i", 0.064, 0.1177, 0.3474], ["C", "2i", 0.113, 0.7183, 0.4685], ["C", "2i", 0.1465, 0.279, 0.1104], ["C", "2i", 0.1372, 0.2033, 0.5153], ["C", "2i", 0.1832, 0.7977, 0.639], ["C", "2i", 0.1871, 0.5153, 0.2017], ["C", "2i", 0.1861, 0.5189, 0.8791], ["C", "2i", 0.2206, 0.6399, 0.3683], ["C", "2i", 0.2292, 0.6401, 0.9313], ["C", "2i", 0.2239, 0.1191, 0.4241], ["C", "2i", 0.2719, 0.7188, 0.5465], ["C", "2i", 0.4957, 0.9067, 0.1216], ["O", "2i", 0.4326, 0.6351, 0.3357], ["S", "2i", 0.2717, 0.0683, 0.8223]], "relaxed_in": "r²SCAN+rVV10", "starting_structure": "a measured one from the Crystallography Open Database"}, "ground_state": {"method": "r²SCAN+rVV10", "program": "dft", "energy_above_hull_meV_per_atom": 207, "magnetic_order": "antiferromagnetic"}, "notes_on_the_results": {"notes": ["Every transition is moved up by 1.58 eV, which makes the least direct gap 3.42 eV, as in HSE06. The band gap in HSE06 is 3.40 eV, and without phonons nothing is absorbed between the two.", "The transition across r²SCAN+rVV10's least direct gap is forbidden or nearly so: its Kane energy 2|p|²/m is under 0.01 eV. The first transition at that point whose mean Kane energy is 1 eV or more lies 2.38 eV higher.", "Direct absorption that is under 1 per μm, but can still matter in a thick piece, begins at the least direct gap of 3.42 eV.", "Some polarisation reaches 1 per μm at 3.98 eV, and at 5.15 eV all of them do, a spread of 1.17 eV. The first polarisation lies at 39° from a and the last at 9° from b, 82° apart. In between, the strongest absorption falls back to 0.07 per μm, at 4.40 eV.", "Up to 10 eV, the mean ε₂, smoothed, has peaks of 0.60 at 4.8 eV, 3.8 at 6.1 eV and 5.9 at 7.1 eV.", "The remaining notes are on the crystal's structure and ground state.", "Its volume ends 7% smaller than in the measured structure from which it began. The calculation leaves out thermal and zero-point expansion."]}, "run_times": {"this_property": ["HSE06 single point with band energies (122 atoms, 4 k-points, bands at 6 k-points, spin-polarised): 2.3 min on 32 vCPUs (AMD EPYC).", "r²SCAN+rVV10 single point with independent-particle optics (122 atoms, 48 k-points, 299 empty bands, spin-polarised): 2.1 h on 32 vCPUs (AMD EPYC).", "r²SCAN+rVV10 single point with independent-particle optics (122 atoms, 48 k-points, 1 k-point for the optics, 166 empty bands, spin-polarised): 5.2 min on 16 vCPUs (AMD EPYC).", "Together these used 70 vCPU-hours."]}}